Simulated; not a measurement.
{"formula": "Hf3O3N2", "space_group": "Cmcm", "property": "surface energy and band edges", "of": {"face": "(1 0 0)", "termination": "Hf3O3N2, with Hf3O3N2 at 2.02 Å beneath it as cut"}, "method": {"name": "r²SCAN on a slab, with HSE06 for the band edges that are marked so", "program": "dft", "known_error": "In our tests on ten faces, ionisation energies were on average 0.4 eV off in HSE06 and 0.8 in r²SCAN, and up to 1.1 and 1.7 too low (MgO), and seven faces' affinities 0.3 and 0.4 eV off on average, and up to 0.9 and 1.2; the surface energy is untested."}, "notes": ["The band edges are the crystal's own, and leave out the face's states in the gap.", "The cut breaks 7.2 Hf–N (2.11 Å) and 3.6 Hf–O (2.11 Å) bonds per nm², for the two new faces together.", "The slab is bare and stoichiometric. A learned potential (PET-OMat) chose its cut and starting positions, from which r²SCAN relaxed it, with its middle held. A reconstruction may have been missed.", "The values leave out spin–orbit coupling.", "The remaining notes are on the crystal's structure and ground state.", "The gap in r²SCAN is typically 20 to 30% too narrow, by our tests."], "caution": "The crystal's structure or ground state is in some doubt; see the notes after the results.", "values": {"surface_energy_J_per_m2": 1.34, "ionisation_energy_eV": 5.52, "electron_affinity_eV": 1.79, "ionisation_energy_hse06_eV": 5.99, "electron_affinity_hse06_eV": 1.41, "gap_at_face_eV": 3.32, "filled_surface_states_above_valence_top_eV": 0.41, "tensile_surface_stress_averaged_over_directions_N_per_m": 1.9, "outer_atoms_move_out_from_slab_middle_A": {"O": {"least": -0.02, "greatest": 0.11}, "Hf": -0.11, "N": -0.01}}, "structure": {"cell": {"a": 4.031, "b": 10.51, "c": 10.535}, "sites": [["Hf", "4c", 0, 0.1918, 0.25], ["Hf", "8f", 0, 0.1438, 0.5571], ["O", "4c", 0, 0.7519, 0.25], ["O", "8f", 0, 0.0436, 0.116], ["N", "8f", 0, 0.3008, 0.0789]], "relaxed_in": "r²SCAN", "starting_structure": "a calculated one from the Materials Project", "slab": {"atoms": 144, "thickness_A": 18.1, "surface_cell": {"a": 10.51, "b": 10.54, "gamma": 90.0}}}, "ground_state": {"method": "r²SCAN", "program": "dft", "energy_above_hull_meV_per_atom": 25, "magnetic_order": "none"}, "notes_on_the_results": {"notes": ["The remaining notes are on the crystal's structure and ground state.", "The crystal lies 25 meV per atom above another structure of this formula, one from our own calculations in space group Cmc2_1."]}, "run_times": {"this_property": ["The learned potential PET-OMat, first guess at the structure, which DFT may not use (16 atoms): 11 s on 4 vCPUs (AMD EPYC).", "The learned potential PET-OMat, screening and relaxations of candidate slabs, 3 runs (at most 128 atoms): from 53 s (1 face) to 6.7 min (15 faces) on 16 vCPUs, summing to 8.6 min.", "r²SCAN relaxation in a fixed cell, 2 runs (cell with vacuum): 31 s (32 atoms, 8 k-points, 7 steps) and 49 s (48 atoms, 6 k-points, 6 steps) on 4 vCPUs.", "r²SCAN single point, 5 runs: from 12 s (16 atoms, 50 k-points) to 41 s (48 atoms, 8 k-points, cell with vacuum) on 4 vCPUs, summing to 2.2 min.", "r²SCAN relaxation in a fixed cell, 4 runs (cell with vacuum): from 48 s (48 atoms, 8 k-points, 7 steps) to 1.8 min (144 atoms, 4 k-points, 6 steps) on 16 vCPUs (Intel Xeon), summing to 5.7 min.", "r²SCAN single point, 4 runs (cell with vacuum): from 45 s (96 atoms, 4 k-points) to 66 s (144 atoms, 4 k-points) on 16 vCPUs (Intel Xeon), summing to 3.7 min.", "r²SCAN single point, 3 runs (cell with vacuum): from 26 s (32 atoms, 6 k-points) to 73 s (48 atoms, 10 k-points) on 4 vCPUs (Intel Xeon), summing to 2.6 min.", "r²SCAN single point with band energies, 3 runs (cell with vacuum): from 95 s (80 atoms, 8 k-points, bands at 18 k-points) to 4.5 min (144 atoms, 4 k-points, bands at 12 k-points) on 16 vCPUs (Intel Xeon), summing to 7.8 min.", "r²SCAN single point with band energies, 2 runs (16 atoms, bands at 1 k-point): 7 s (24 k-points) and 8 s (30 k-points) on 4 vCPUs (Intel Xeon).", "HSE06 single point with band energies (16 atoms, 24 k-points, bands at 3 k-points): 26 s on 16 vCPUs (AMD EPYC).", "HSE06 single point, 3 runs (cell with vacuum): from 63 s (32 atoms, 6 k-points) to 6.5 min (96 atoms, 4 k-points) on 16 vCPUs (Intel Xeon), summing to 9.6 min.", "Together these used 10 vCPU-hours.", "These runs were for 3 cuts of its faces together."]}}